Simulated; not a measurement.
{"series": "surface segregation, as the dopant changes (its sublattice: cation sites; crystal: GaSb; face: (110); cover: none)", "what_changes": "the dopant", "about": "These values are gathered from the members' own records, and the series may have further members that aren't given here. A pair of members is compared in the methods that have both. The methods disagree on it if two put it in opposite orders, each by more than any stated margin, and it's otherwise too close to tell if one is within that margin. Signs are counted likewise. A percentage is null where the mean size is within the margin. Agreement between methods doesn't show that they're right.", "quantities": [{"quantity": "the segregation energy from a deep layer to the lowest site in the outermost layer of the atoms that it replaces, with any cover left in place, in eV", "methods_and_checks": ["Plane-wave PAW DFT on slabs in the DFT code, with no zero-point terms. The structures were relaxed with r²SCAN+rVV10, and any other method is a single point on those. This sort of step missed our check against measurements. Against 6 measured segregation enthalpies on Si(001) and Ge(001), r²SCAN+rVV10 was off by 0.29 eV on average (53% of their mean size), and too low in 4. On the same structures the error was 0.30 eV (53%) in HSE06-D3(BJ), 0.26 eV (47%) in rev-vdW-DF2, 0.28 eV (51%) in RPBE. Of 9 differences over 0.3 eV between those cases, r²SCAN+rVV10 had the right sign in 8, and was off by 0.39 eV (72%) on average. The references are all one laboratory's, from growth that may not have reached equilibrium, and no compound was checked. RPBE has no dispersion term, so can put a state that dispersion binds, as it does a large adsorbed molecule, far too high. The methods' agreement is therefore also counted without it. "], "members": [{"member": "Al", "r²SCAN+rVV10": 0.15, "HSE06-D3(BJ)": 0.17, "rev-vdW-DF2": 0.17, "RPBE": 0.2}, {"member": "B", "r²SCAN+rVV10": 0.03, "HSE06-D3(BJ)": 0.06, "rev-vdW-DF2": 0.11, "RPBE": 0.13}, {"member": "Be", "note": "The program warned of one of its states in HSE06-D3(BJ).", "r²SCAN+rVV10": 0.28, "HSE06-D3(BJ)": 0.3, "rev-vdW-DF2": 0.44, "RPBE": 0.45}, {"member": "Cd", "note": "The program warned of one of its states in HSE06-D3(BJ).", "r²SCAN+rVV10": -0.27, "HSE06-D3(BJ)": -0.28, "rev-vdW-DF2": -0.23, "RPBE": -0.29}, {"member": "Ge", "note": "On a finer k-mesh, r²SCAN+rVV10 gives -0.6 eV.", "r²SCAN+rVV10": -0.65, "HSE06-D3(BJ)": -0.74, "rev-vdW-DF2": -0.43, "RPBE": -0.45}, {"member": "In", "r²SCAN+rVV10": -0.19, "HSE06-D3(BJ)": -0.17, "rev-vdW-DF2": -0.19, "RPBE": -0.21}, {"member": "Mg", "note": "The program warned of one of its states in HSE06-D3(BJ).", "r²SCAN+rVV10": -0.17, "HSE06-D3(BJ)": -0.17, "rev-vdW-DF2": -0.1, "RPBE": -0.08}, {"member": "Si", "note": "On a finer k-mesh, r²SCAN+rVV10 gives -0.61 eV. The program warned of one of its states in HSE06-D3(BJ).", "r²SCAN+rVV10": -0.71, "HSE06-D3(BJ)": -0.89, "rev-vdW-DF2": -0.35, "RPBE": -0.33}, {"member": "Sn", "note": "On a finer k-mesh, r²SCAN+rVV10 gives -0.83 eV. The program warned of one of its states in HSE06-D3(BJ).", "r²SCAN+rVV10": -0.91, "HSE06-D3(BJ)": -1.03, "rev-vdW-DF2": -0.65, "RPBE": -0.66}, {"member": "Zn", "note": "The program warned of one of its states in HSE06-D3(BJ).", "r²SCAN+rVV10": 0.01, "HSE06-D3(BJ)": -0.03, "rev-vdW-DF2": 0.07, "RPBE": 0.04}], "agreement": {"margin": 0.03, "all methods but RPBE": {"on_each_member's_sign": {"agree": 8, "disagree": 0, "too_close_to_tell": 2}, "on_each_pair's_order": {"agree": 42, "disagree": 1, "too_close_to_tell": 2}}, "all methods": {"on_each_member's_sign": {"agree": 8, "disagree": 0, "too_close_to_tell": 2}, "on_each_pair's_order": {"agree": 42, "disagree": 1, "too_close_to_tell": 2}}, "HSE06-D3(BJ) against r²SCAN+rVV10": {"on_each_member's_sign": {"agree": 8, "disagree": 0, "too_close_to_tell": 2}, "on_each_pair's_order": {"agree": 43, "disagree": 0, "too_close_to_tell": 2}, "mean_difference": -0.035, "mean_absolute_difference_as_percent_of_the_mean_size": 15.7, "mean_absolute_difference_in_changes_between_members_as_percent_of_their_mean_size": 17.2}, "rev-vdW-DF2 against r²SCAN+rVV10": {"on_each_member's_sign": {"agree": 8, "disagree": 0, "too_close_to_tell": 2}, "on_each_pair's_order": {"agree": 42, "disagree": 1, "too_close_to_tell": 2}, "mean_difference": 0.127, "mean_absolute_difference_as_percent_of_the_mean_size": 37.7, "mean_absolute_difference_in_changes_between_members_as_percent_of_their_mean_size": 29.2}, "RPBE against r²SCAN+rVV10": {"on_each_member's_sign": {"agree": 8, "disagree": 0, "too_close_to_tell": 2}, "on_each_pair's_order": {"agree": 42, "disagree": 1, "too_close_to_tell": 2}, "mean_difference": 0.123, "mean_absolute_difference_as_percent_of_the_mean_size": 38.9, "mean_absolute_difference_in_changes_between_members_as_percent_of_their_mean_size": 32.0}}}, {"quantity": "the segregation energy from a deep layer to the lowest site in the second outermost layer of the atoms that it replaces, with any cover left in place, in eV", "methods_and_checks": ["Plane-wave PAW DFT on slabs in the DFT code, with no zero-point terms. The structures were relaxed with r²SCAN+rVV10, and any other method is a single point on those. This sort of step missed our check against measurements. Against 6 measured segregation enthalpies on Si(001) and Ge(001), r²SCAN+rVV10 was off by 0.29 eV on average (53% of their mean size), and too low in 4. On the same structures the error was 0.30 eV (53%) in HSE06-D3(BJ), 0.26 eV (47%) in rev-vdW-DF2, 0.28 eV (51%) in RPBE. Of 9 differences over 0.3 eV between those cases, r²SCAN+rVV10 had the right sign in 8, and was off by 0.39 eV (72%) on average. The references are all one laboratory's, from growth that may not have reached equilibrium, and no compound was checked. RPBE has no dispersion term, so can put a state that dispersion binds, as it does a large adsorbed molecule, far too high. The methods' agreement is therefore also counted without it. "], "members": [{"member": "Al", "r²SCAN+rVV10": -0.03, "HSE06-D3(BJ)": -0.04, "rev-vdW-DF2": -0.01, "RPBE": -0.03}, {"member": "B", "r²SCAN+rVV10": -0.07, "HSE06-D3(BJ)": -0.12, "rev-vdW-DF2": -0.04, "RPBE": -0.01}, {"member": "Be", "note": "The program warned of one of its states in HSE06-D3(BJ).", "r²SCAN+rVV10": 0.13, "HSE06-D3(BJ)": 0.11, "rev-vdW-DF2": 0.17, "RPBE": 0.17}, {"member": "Cd", "note": "The program warned of one of its states in HSE06-D3(BJ).", "r²SCAN+rVV10": -0.19, "HSE06-D3(BJ)": -0.17, "rev-vdW-DF2": -0.2, "RPBE": -0.25}, {"member": "Ge", "note": "On a finer k-mesh, r²SCAN+rVV10 gives -0.24 eV.", "r²SCAN+rVV10": -0.19, "HSE06-D3(BJ)": -0.22, "rev-vdW-DF2": -0.13, "RPBE": -0.09}, {"member": "In", "r²SCAN+rVV10": -0.11, "HSE06-D3(BJ)": -0.08, "rev-vdW-DF2": -0.12, "RPBE": -0.15}, {"member": "Mg", "note": "The program warned of one of its states in HSE06-D3(BJ).", "r²SCAN+rVV10": -0.22, "HSE06-D3(BJ)": -0.2, "rev-vdW-DF2": -0.19, "RPBE": -0.24}, {"member": "Si", "note": "On a finer k-mesh, r²SCAN+rVV10 gives -0.31 eV. The program warned of one of its states in HSE06-D3(BJ).", "r²SCAN+rVV10": -0.33, "HSE06-D3(BJ)": -0.45, "rev-vdW-DF2": -0.12, "RPBE": -0.06}, {"member": "Sn", "note": "On a finer k-mesh, r²SCAN+rVV10 gives -0.29 eV. The program warned of one of its states in HSE06-D3(BJ).", "r²SCAN+rVV10": -0.33, "HSE06-D3(BJ)": -0.4, "rev-vdW-DF2": -0.16, "RPBE": -0.14}, {"member": "Zn", "note": "The program warned of one of its states in HSE06-D3(BJ).", "r²SCAN+rVV10": 0.03, "HSE06-D3(BJ)": 0.02, "rev-vdW-DF2": 0.03, "RPBE": 0.01}], "agreement": {"margin": 0.03, "all methods but RPBE": {"on_each_member's_sign": {"agree": 8, "disagree": 0, "too_close_to_tell": 2}, "on_each_pair's_order": {"agree": 31, "disagree": 6, "too_close_to_tell": 8}}, "all methods": {"on_each_member's_sign": {"agree": 7, "disagree": 0, "too_close_to_tell": 3}, "on_each_pair's_order": {"agree": 28, "disagree": 9, "too_close_to_tell": 8}}, "HSE06-D3(BJ) against r²SCAN+rVV10": {"on_each_member's_sign": {"agree": 8, "disagree": 0, "too_close_to_tell": 2}, "on_each_pair's_order": {"agree": 40, "disagree": 1, "too_close_to_tell": 4}, "mean_difference": -0.024, "mean_absolute_difference_as_percent_of_the_mean_size": 23.3, "mean_absolute_difference_in_changes_between_members_as_percent_of_their_mean_size": 29.8}, "rev-vdW-DF2 against r²SCAN+rVV10": {"on_each_member's_sign": {"agree": 8, "disagree": 0, "too_close_to_tell": 2}, "on_each_pair's_order": {"agree": 32, "disagree": 3, "too_close_to_tell": 10}, "mean_difference": 0.054, "mean_absolute_difference_as_percent_of_the_mean_size": 35.6, "mean_absolute_difference_in_changes_between_members_as_percent_of_their_mean_size": 44.7}, "RPBE against r²SCAN+rVV10": {"on_each_member's_sign": {"agree": 7, "disagree": 0, "too_close_to_tell": 3}, "on_each_pair's_order": {"agree": 30, "disagree": 6, "too_close_to_tell": 9}, "mean_difference": 0.052, "mean_absolute_difference_as_percent_of_the_mean_size": 49.1, "mean_absolute_difference_in_changes_between_members_as_percent_of_their_mean_size": 67.8}}}]}